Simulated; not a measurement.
{"material": "amorphous Er₀.₅Si₀.₅O₁.₂₇N₀.₃₂ on monolayer MoS₂", "family": "amorphous insulators on monolayer channels", "design": {"channel": "MoS2", "host": "Er", "guest": "Si", "share": 0.5, "nitrogen": 0.2}, "what": "one periodic stack of amorphous Er₀.₅Si₀.₅O₁.₂₇N₀.₃₂ and monolayer MoS₂, with two interfaces", "formula": "Er23Mo12H8N15O62S24Si23", "method": "A stack is periodic, with one perfect trigonal prismatic sheet of 12 formula units between the two faces of a film of the insulator. The film was melted and quenched alone by the learned potential PET-MAD, with every mass set to 25 u, and four hydrogens on each face, which extra anions balance (two H₂O in an oxide). Restraints kept it within 21 Å, the anions apart, and each hydrogen on an anion near its face. That potential, with D3's dispersion, laid the sheet on the film and set the stack's height. Then r²SCAN+rVV10 relaxed its atoms for up to about eight steps at Γ, and r²SCAN at one other k-point lined up the sheet and the film's middle by the potentials at their atoms. The insulator's edges are medians over 6 cells of the glass alone, which PET-MAD quenched and r²SCAN relaxed. They are from PBE0 with 1/ε∞ of exact exchange, in one snapshot of PET-MAD's zero-point and 300 K vibrations. The sheet is cut from the 2H crystal, as r²SCAN+rVV10 relaxes that. Its edges are the free sheet's in HSE06, each moved as spin–orbit coupling moves r²SCAN's. The code is our DFT code, but for the crystal, the spin–orbit shifts and the glass's ε∞, which are VASP's.", "check_against_measurements": {"summary": "This method failed its check, against 20 barriers for holes by photoemission on MoS₂ and WS₂ of one or more layers. A change of insulator was 1.31 eV off (root mean square), where 0.5 was allowed and predicting no change gives 1.28. The values were 1.0 eV off, and the worst, one each of TiO₂ and ZnO, 2.5 eV. Three changes of channel on silica were 0.95 eV off, against 0.57. Six conduction edges by internal photoemission were from 0.4 eV too low to 1.4 eV too high. These figures are from before hydrogen was tethered to the anions in the melt. The channel's gap, which the barrier for electrons subtracts, is unchecked, as are the density, the permittivity and the bonds.", "properties": {}}, "known_limit": "Where our DFT code holds a lanthanide's 4f shell in the core, it uses pslibrary's PAW files with an added f projector. That projector was set by agreement with VASP, so a repeat in VASP isn't wholly independent.", "caveats": ["The barriers rest on the dipoles of the film's faces, which the potential and the assumed amount of hydrogen set, and the standard errors leave that out. The potential feels no long-range field, and nothing keeps a film unpolarised. So a stack's barriers are for the film's middle, between faces whose own can differ by 2 eV. An insulator that is grown on a sheet may meet it quite differently, and its screening of the sheet's gap isn't included.", "A stack has a gap if r²SCAN gives it over 0.3 eV at its one k-point. The others are averaged in, and the mean is unsound if they are the majority.", "The learned potential treated Er as Y. DFT has Er with its 4f shell in the core, so the edges leave out any 4f levels.", "By our own rule, a cell is partly crystallised if its cations' strongest Bragg peak is over half a perfect crystal's. Glassy ones have 0.15 to 0.4 of it, and some lie between.", "The hybrid's gaps of these glasses can miss those of real films by about 2 eV either way. Silica's is 9.9 eV against a measured 8.9 (Afanas'ev and Stesmans, 2000).", "The quick quench leaves defects in some films, such as molecules of water, or silicon with under four anions."], "against_photoemission": "This very pair wasn't compared. In the check's SiO₂ on monolayer MoS₂, the insulator's conduction edge over the channel's valence edge is 1.41 eV above one group's measured value. In the check's SiO₂ on multilayer MoS₂, the insulator's conduction edge over the channel's valence edge is 0.97 eV above one group's measured value. Nitrogen moves the valence edge, and this design may miss by another amount.", "this_stack": {"electron_barrier_ev": 3.433, "hole_barrier_ev": 0.142, "r2scan_gap_at_one_k_point_ev": 1.347}, "mean_of_all_stacks": {"electron_barrier_ev": 2.751, "hole_barrier_ev": 0.829, "percent_with_a_gap": 93.75}, "partly_crystallised": false, "strongest_bragg_peak_of_the_cations": 0.212, "closest_pair_across_without_hydrogen": {"atoms": "S–O", "angstrom": 3.1}, "hydrogens_on_no_anion": 0, "oxygens_with_two_or_more_hydrogens": 1, "silicons_with_under_four_anions": 1, "quench_ps": 14.7, "structure_from_learned_potential": {"lattice_angstrom": [[11.0, 0.0, 0.0], [-5.5, 9.526, 0.0], [0.0, 0.0, 25.646]], "sites_fractional": [["Mo", 0.1694, 0.6523, 0.0704], ["S", 0.8358, 0.3177, 0.0097], ["S", 0.8348, 0.3186, 0.131], ["Mo", 0.3376, 0.9847, 0.0701], ["S", 0.0023, 0.651, 0.0095], ["S", 0.0014, 0.6509, 0.1309], ["Mo", 0.1706, 0.1511, 0.071], ["S", 0.835, 0.8175, 0.0099], ["S", 0.8339, 0.8154, 0.1308], ["Mo", 0.3358, 0.4841, 0.0707], ["S", 0.003, 0.1502, 0.0115], ["S", 0.0015, 0.1517, 0.1307], ["Mo", 0.5022, 0.8184, 0.0704], ["S", 0.169, 0.4845, 0.01], ["S", 0.1693, 0.4861, 0.1311], ["Mo", 0.5031, 0.3178, 0.0702], ["S", 0.1696, 0.9849, 0.01], ["S", 0.1711, 0.9833, 0.1305], ["Mo", 0.6686, 0.6499, 0.0701], ["S", 0.3356, 0.3173, 0.01], ["S", 0.3371, 0.3183, 0.1313], ["Mo", 0.834, 0.9827, 0.0709], ["S", 0.5019, 0.6511, 0.0101], ["S", 0.5026, 0.6516, 0.1308], ["Mo", 0.6691, 0.1515, 0.0704], ["S", 0.3364, 0.8184, 0.0095], ["S", 0.3364, 0.8187, 0.131], ["Mo", 0.8353, 0.4843, 0.0701], ["S", 0.5035, 0.1515, 0.0095], ["S", 0.5029, 0.1516, 0.1309], ["Mo", 0.0017, 0.8168, 0.0702], ["S", 0.6691, 0.484, 0.0094], ["S", 0.6691, 0.4845, 0.1307], ["Mo", 0.0018, 0.3188, 0.0705], ["S", 0.6696, 0.985, 0.01], ["S", 0.6683, 0.9852, 0.1313], ["O", 0.7325, 0.2637, 0.5175], ["N", 0.5454, 0.8264, 0.3554], ["N", 0.6635, 0.8434, 0.2616], ["Si", 0.0436, 0.0637, 0.3579], ["O", 0.428, 0.6905, 0.5072], ["O", 0.0822, 0.6433, 0.437], ["Si", 0.3723, 0.4325, 0.4086], ["Er", 0.701, 0.7133, 0.3331], ["Er", 0.8441, 0.0396, 0.6576], ["O", 0.5179, 0.3104, 0.5638], ["O", 0.562, 0.6198, 0.5703], ["Er", 0.2921, 0.4927, 0.714], ["N", 0.1739, 0.7761, 0.3448], ["O", 0.9059, 0.9243, 0.3305], ["O", 0.6968, 0.7806, 0.4614], ["Er", 0.9161, 0.5751, 0.3754], ["O", 0.5683, 0.1894, 0.773], ["Er", 0.7716, 0.1851, 0.7787], ["Er", 0.6532, 0.1839, 0.3685], ["Si", 0.8784, 0.3372, 0.5482], ["O", 0.7482, 0.9206, 0.5863], ["Si", 0.087, 0.0414, 0.4789], ["O", 0.8588, 0.6582, 0.3081], ["N", 0.0388, 0.0746, 0.4219], ["Si", 0.441, 0.855, 0.6896], ["O", 0.79, 0.0027, 0.8097], ["N", 0.257, 0.0564, 0.7754], ["Si", 0.956, 0.7108, 0.6529], ["O", 0.4922, 0.5229, 0.8906], ["N", 0.1605, 0.4725, 0.6373], ["Er", 0.8786, 0.0666, 0.2685], ["N", 0.9764, 0.3559, 0.8193], ["O", 0.9457, 0.2063, 0.9032], ["O", 0.7706, 0.8246, 0.7045], ["O", 0.8453, 0.2002, 0.7039], ["O", 0.9212, 0.9557, 0.8923], ["O", 0.5514, 0.1753, 0.4454], ["Si", 0.3976, 0.6609, 0.3517], ["Si", 0.3422, 0.1747, 0.3517], ["N", 0.184, 0.0662, 0.3289], ["O", 0.7117, 0.0777, 0.4437], ["O", 0.9187, 0.7557, 0.5985], ["Er", 0.9073, 0.3982, 0.6622], ["O", 0.3211, 0.8808, 0.4468], ["N", 0.3758, 0.9239, 0.7314], ["Si", 0.6249, 0.1199, 0.4877], ["Er", 0.4514, 0.2761, 0.4833], ["Er", 0.0505, 0.8488, 0.283], ["O", 0.4775, 0.1775, 0.3296], ["O", 0.2156, 0.408, 0.4276], ["Si", 0.2293, 0.1921, 0.788], ["O", 0.2797, 0.0089, 0.605], ["Er", 0.2382, 0.9032, 0.5294], ["O", 0.0615, 0.1218, 0.6287], ["O", 0.1641, 0.7595, 0.243], ["O", 0.0371, 0.8765, 0.4922], ["Si", 0.6759, 0.6215, 0.4575], ["O", 0.5072, 0.5073, 0.7083], ["O", 0.712, 0.5688, 0.7882], ["Si", 0.9172, 0.9839, 0.8297], ["O", 0.2499, 0.1079, 0.4975], ["N", 0.0302, 0.832, 0.701], ["O", 0.4597, 0.7335, 0.7167], ["O", 0.887, 0.24, 0.5946], ["N", 0.917, 0.8409, 0.7985], ["O", 0.0681, 0.6533, 0.6487], ["N", 0.4946, 0.5048, 0.4654], ["Er", 0.1593, 0.8094, 0.764], ["O", 0.738, 0.6013, 0.4031], ["O", 0.0024, 0.3607, 0.5062], ["O", 0.3493, 0.3016, 0.8285], ["N", 0.4539, 0.5484, 0.3597], ["O", 0.8491, 0.4198, 0.7494], ["O", 0.693, 0.0746, 0.3042], ["O", 0.4258, 0.8939, 0.2768], ["Si", 0.2219, 0.7626, 0.4054], ["O", 0.6806, 0.3226, 0.6482], ["Si", 0.8492, 0.6673, 0.8218], ["O", 0.3936, 0.5542, 0.8003], ["O", 0.8101, 0.5752, 0.6709], ["Si", 0.0532, 0.2917, 0.8567], ["Er", 0.8467, 0.8395, 0.5368], ["Si", 0.1869, 0.6299, 0.618], ["O", 0.9764, 0.6277, 0.8156], ["Er", 0.5092, 0.1398, 0.6118], ["Er", 0.7036, 0.5027, 0.5884], ["Si", 0.4501, 0.5558, 0.5234], ["O", 0.0719, 0.1499, 0.8251], ["O", 0.3399, 0.7636, 0.6386], ["Er", 0.1048, 0.2775, 0.5746], ["Er", 0.6303, 0.4002, 0.7211], ["O", 0.4268, 0.1815, 0.6927], ["Si", 0.9228, 0.8797, 0.7313], ["O", 0.8606, 0.3565, 0.3816], ["O", 0.3151, 0.6752, 0.405], ["N", 0.5172, 0.9935, 0.5294], ["Si", 0.9895, 0.4926, 0.7859], ["O", 0.0045, 0.1857, 0.3389], ["Er", 0.5373, 0.849, 0.4448], ["Si", 0.5742, 0.9084, 0.2963], ["O", 0.002, 0.3078, 0.2433], ["Er", 0.5331, 0.8317, 0.5811], ["Er", 0.9797, 0.2444, 0.4229], ["Er", 0.1961, 0.5594, 0.4859], ["Er", 0.6021, 0.6847, 0.7582], ["O", 0.2922, 0.4343, 0.5348], ["Er", 0.1905, 0.0742, 0.674], ["O", 0.0022, 0.0868, 0.5197], ["O", 0.5744, 0.9708, 0.655], ["Si", 0.4146, 0.0903, 0.7462], ["O", 0.2115, 0.4009, 0.8756], ["O", 0.2919, 0.6341, 0.3023], ["O", 0.2305, 0.2774, 0.7368], ["O", 0.9978, 0.0454, 0.7263], ["O", 0.1352, 0.5867, 0.7544], ["Si", 0.3641, 0.4498, 0.848], ["Si", 0.2632, 0.7667, 0.2895], ["O", 0.195, 0.6798, 0.5567], ["O", 0.9988, 0.9799, 0.2299], ["O", 0.8916, 0.4728, 0.5757], ["O", 0.7544, 0.6023, 0.5072], ["N", 0.3694, 0.2814, 0.4003], ["O", 0.8112, 0.6657, 0.8836], ["H", 0.6338, 0.8047, 0.225], ["H", 0.0736, 0.3701, 0.2673], ["H", 0.0516, 0.0129, 0.1979], ["H", 0.0146, 0.3592, 0.2111], ["H", 0.9411, 0.1219, 0.9169], ["H", 0.712, 0.6071, 0.8917], ["H", 0.8832, 0.8582, 0.9025], ["H", 0.4687, 0.5329, 0.9259]]}, "structure_after_r2scan": {"lattice_angstrom": [[11.0, 0.0, 0.0], [-5.5, 9.526, 0.0], [0.0, 0.0, 25.646]], "sites_fractional": [["Mo", 0.1505, 0.6227, 0.0729], ["S", 0.8167, 0.2885, 0.0116], ["S", 0.8164, 0.2886, 0.1337], ["Mo", 0.3179, 0.9547, 0.0727], ["S", 0.9837, 0.6219, 0.0118], ["S", 0.9832, 0.6215, 0.1339], ["Mo", 0.1504, 0.1213, 0.0732], ["S", 0.8166, 0.788, 0.012], ["S", 0.8159, 0.7868, 0.1339], ["Mo", 0.3164, 0.454, 0.073], ["S", 0.9832, 0.1206, 0.0129], ["S", 0.9817, 0.1221, 0.1334], ["Mo", 0.483, 0.7883, 0.0728], ["S", 0.1501, 0.4552, 0.0119], ["S", 0.1502, 0.456, 0.1334], ["Mo", 0.4833, 0.2878, 0.0728], ["S", 0.1503, 0.9548, 0.012], ["S", 0.1519, 0.9538, 0.1332], ["Mo", 0.6501, 0.621, 0.0727], ["S", 0.3161, 0.2875, 0.012], ["S", 0.3171, 0.2879, 0.134], ["Mo", 0.8157, 0.9537, 0.0731], ["S", 0.4829, 0.6208, 0.0123], ["S", 0.4834, 0.6214, 0.1337], ["Mo", 0.6504, 0.1218, 0.0727], ["S", 0.317, 0.7882, 0.0117], ["S", 0.3175, 0.7886, 0.1341], ["Mo", 0.8169, 0.4551, 0.0727], ["S", 0.4839, 0.1217, 0.0118], ["S", 0.4839, 0.1215, 0.1338], ["Mo", 0.9832, 0.7878, 0.0729], ["S", 0.6498, 0.4544, 0.0117], ["S", 0.6502, 0.4545, 0.1337], ["Mo", 0.9829, 0.2888, 0.0726], ["S", 0.6503, 0.9548, 0.0119], ["S", 0.6494, 0.9549, 0.1339], ["O", 0.7469, 0.2854, 0.5076], ["N", 0.5604, 0.8643, 0.3581], ["N", 0.6756, 0.8408, 0.2674], ["Si", 0.055, 0.0893, 0.3614], ["O", 0.4431, 0.6982, 0.5099], ["O", 0.0806, 0.6215, 0.4274], ["Si", 0.3874, 0.4528, 0.4116], ["Er", 0.7197, 0.7343, 0.3429], ["Er", 0.8586, 0.0497, 0.656], ["O", 0.5217, 0.2971, 0.5579], ["O", 0.5653, 0.6108, 0.5732], ["Er", 0.293, 0.4995, 0.7107], ["N", 0.2083, 0.8193, 0.3492], ["O", 0.9161, 0.9434, 0.337], ["O", 0.7083, 0.7813, 0.461], ["Er", 0.9031, 0.561, 0.3768], ["O", 0.5737, 0.2022, 0.7679], ["Er", 0.7743, 0.1965, 0.7734], ["Er", 0.6501, 0.1622, 0.3662], ["Si", 0.8855, 0.3493, 0.5431], ["O", 0.7503, 0.9094, 0.5925], ["Si", 0.0774, 0.054, 0.4804], ["O", 0.8723, 0.6776, 0.316], ["N", 0.051, 0.1128, 0.4247], ["Si", 0.4394, 0.8604, 0.6871], ["O", 0.7984, 0.0241, 0.8064], ["N", 0.2597, 0.0661, 0.7711], ["Si", 0.9653, 0.7214, 0.6481], ["O", 0.4933, 0.5308, 0.8877], ["N", 0.1581, 0.4723, 0.6362], ["Er", 0.8889, 0.0687, 0.2718], ["N", 0.9753, 0.3633, 0.8145], ["O", 0.9613, 0.2259, 0.9027], ["O", 0.7771, 0.8383, 0.7025], ["O", 0.8452, 0.2048, 0.6993], ["O", 0.917, 0.9647, 0.8895], ["O", 0.5446, 0.1596, 0.4433], ["Si", 0.416, 0.6942, 0.359], ["Si", 0.352, 0.1884, 0.3518], ["N", 0.1905, 0.0865, 0.3308], ["O", 0.7334, 0.0938, 0.4395], ["O", 0.9799, 0.7957, 0.5917], ["Er", 0.9074, 0.3982, 0.6567], ["O", 0.2678, 0.863, 0.4631], ["N", 0.3756, 0.9316, 0.7286], ["Si", 0.6434, 0.1304, 0.484], ["Er", 0.4401, 0.2591, 0.48], ["Er", 0.0634, 0.8632, 0.2924], ["O", 0.4811, 0.1764, 0.3314], ["O", 0.2318, 0.4344, 0.4271], ["Si", 0.2311, 0.2006, 0.7851], ["O", 0.2844, 0.0129, 0.6064], ["Er", 0.1832, 0.8864, 0.538], ["O", 0.0728, 0.1372, 0.6282], ["O", 0.1686, 0.7712, 0.2496], ["O", 0.0202, 0.8849, 0.4859], ["Si", 0.681, 0.6183, 0.4611], ["O", 0.5068, 0.5076, 0.7021], ["O", 0.7169, 0.5786, 0.7811], ["Si", 0.9184, 0.995, 0.8267], ["O", 0.2365, 0.1147, 0.5037], ["N", 0.0325, 0.8364, 0.6991], ["O", 0.4614, 0.7398, 0.7136], ["O", 0.8884, 0.2468, 0.5893], ["N", 0.9197, 0.8516, 0.7965], ["O", 0.0652, 0.6488, 0.6501], ["N", 0.5015, 0.5016, 0.4706], ["Er", 0.1628, 0.8188, 0.7618], ["O", 0.7383, 0.5924, 0.4067], ["O", 0.0158, 0.3778, 0.5037], ["O", 0.3513, 0.3077, 0.8263], ["N", 0.481, 0.5894, 0.3705], ["O", 0.8567, 0.4323, 0.742], ["O", 0.7046, 0.0856, 0.2948], ["O", 0.4383, 0.8972, 0.2715], ["Si", 0.2209, 0.7743, 0.4101], ["O", 0.6817, 0.3283, 0.6452], ["Si", 0.8494, 0.6763, 0.8172], ["O", 0.406, 0.5633, 0.7952], ["O", 0.8065, 0.5955, 0.6586], ["Si", 0.0566, 0.3033, 0.8522], ["Er", 0.8473, 0.8414, 0.5386], ["Si", 0.1862, 0.6308, 0.6177], ["O", 0.9763, 0.6362, 0.8111], ["Er", 0.5096, 0.1385, 0.6107], ["Er", 0.6944, 0.4906, 0.5837], ["Si", 0.4534, 0.5565, 0.5265], ["O", 0.0752, 0.1594, 0.823], ["O", 0.3393, 0.7669, 0.6364], ["Er", 0.1043, 0.2833, 0.5719], ["Er", 0.634, 0.4071, 0.7152], ["O", 0.43, 0.1911, 0.6889], ["Si", 0.928, 0.8882, 0.7293], ["O", 0.8491, 0.3472, 0.3771], ["O", 0.3411, 0.7167, 0.4132], ["N", 0.5582, 0.9972, 0.5256], ["Si", 0.9935, 0.5033, 0.781], ["O", 0.0122, 0.2052, 0.3384], ["Er", 0.5669, 0.8621, 0.4497], ["Si", 0.5864, 0.917, 0.2941], ["O", 0.0179, 0.3026, 0.2447], ["Er", 0.5409, 0.8393, 0.5818], ["Er", 0.991, 0.2784, 0.4192], ["Er", 0.2126, 0.5806, 0.4869], ["Er", 0.6029, 0.6839, 0.7486], ["O", 0.2908, 0.4447, 0.5352], ["Er", 0.1948, 0.0792, 0.6715], ["O", 0.9857, 0.0817, 0.5241], ["O", 0.5704, 0.9784, 0.652], ["Si", 0.4181, 0.1, 0.7426], ["O", 0.2162, 0.4167, 0.8688], ["O", 0.303, 0.6532, 0.3112], ["O", 0.2317, 0.291, 0.7359], ["O", 0.0069, 0.0544, 0.7241], ["O", 0.1443, 0.6008, 0.7533], ["Si", 0.3691, 0.4589, 0.8432], ["Si", 0.2778, 0.7859, 0.2937], ["O", 0.1874, 0.6801, 0.5572], ["O", 0.0012, 0.9745, 0.2335], ["O", 0.8921, 0.4787, 0.5737], ["O", 0.7678, 0.6126, 0.5106], ["N", 0.3853, 0.303, 0.3983], ["O", 0.8056, 0.669, 0.8786], ["H", 0.6506, 0.7942, 0.2319], ["H", 0.0684, 0.3487, 0.2764], ["H", 0.0671, 0.0161, 0.2052], ["H", 0.0588, 0.3676, 0.216], ["H", 0.9538, 0.1391, 0.915], ["H", 0.705, 0.6125, 0.8852], ["H", 0.8773, 0.8664, 0.8987], ["H", 0.465, 0.5393, 0.9225]]}, "definitions": "The barrier for holes is the channel's valence edge less the insulator's, and that for electrons is the insulator's conduction edge less the channel's. By our own rule, the glass's valence edge passes over one filled level for every 20 anions, which in oxides usually puts it 0.2 to 0.7 eV under the highest, and with nitrogen can put it further. Its conduction edge passes over up to as many empty levels that are spread over fewer than ten atoms.", "run_times": ["r²SCAN and HSE06 on the channel in our DFT code, 2 runs (3 to 12 atoms): 8 to 30 s each on 16 vCPUs (AMD EPYC, Intel Xeon).", "melt, quench and vibrations of the glass with PET-MAD, 6 runs (109 atoms): 1,514 to 2,383 s each on 4 vCPUs (AMD EPYC).", "r²SCAN relaxation of the glass in our DFT code, 6 runs (109 atoms): 130 to 353 s each on 16 vCPUs (AMD EPYC).", "levels of the glass in our DFT code, once with HSE06 and twice with dielectric-dependent PBE0, 6 runs (109 atoms): 195 to 494 s each on 16 vCPUs (AMD EPYC).", "melt and quench of the film with PET-MAD, 16 runs (131 atoms): 1,074 to 2,327 s each on 4 vCPUs (AMD EPYC, Intel Xeon).", "relaxation of the sheet on the film with PET-MAD and D3, 16 runs (167 atoms): 267 to 628 s each on 4 vCPUs (AMD EPYC, Intel Xeon).", "r²SCAN+rVV10 relaxation of the stack in our DFT code, 16 runs (167 atoms): 68 to 155 s each on 16 vCPUs (AMD EPYC, Intel Xeon)."]}